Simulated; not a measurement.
{"formula": "BaVO3", "space_group": "P1", "property": "surface energy and band edges", "of": {"face": "(0 0 1)", "terminations": ["half a plane of O, with V at 1.22 Å beneath it as cut", "half a plane of O, with BaO at 0.10 Å, V at 0.93 Å, O at 2.29 Å, BaO2 at 2.40 Å, V at 3.53 Å, BaO2 at 4.65 Å, O at 4.75 Å, V at 6.13 Å, BaO at 6.95 Å, 2 O at 7.07 Å and V at 8.23 Å beneath it as cut"]}, "method": {"name": "r²SCAN+U (U = 1 eV on V) on a slab", "program": "dft"}, "notes": ["The cut leaves half of one plane on each side, and a face that ends in a whole plane can have very different values.", "The cut breaks 28.5 Ba–O (2.79 to 2.93 Å) and 10.7 V–O (1.91 to 2.19 Å) bonds per nm², for the two new faces together.", "The slab's two sides differ, so its energy and stress are their means, and any pair of numbers is in the order of the terminations.", "With a U, the d or f electrons at a face may have several states, and no other was sought.", "The slab is bare and stoichiometric. A learned potential (PET-OMat) chose its cut.", "The remaining notes are on the crystal's structure and ground state.", "In our tests on oxides, the gap in r²SCAN with a U missed measured ones by 0.5 eV on average, and was about as often too wide as too narrow.", "r²SCAN+U can choose the wrong magnetic order, or give one to a crystal that really has none.", "With a U, an order of the d orbitals can distort a crystal far more than it really does."], "caution": "Some of these results are doubtful; see the notes after them.", "structure": {"cell": {"a": 5.679, "b": 5.693, "c": 11.625, "alpha": 89.04, "beta": 89.88, "gamma": 60.17}, "sites": [["Ba", "1a", 0, 0, 0], ["Ba", "1a", 0.017, 0.9944, 0.3892], ["Ba", "1a", 0.3292, 0.3336, 0.7924], ["Ba", "1a", 0.6634, 0.6662, 0.5864], ["Ba", "1a", 0.6816, 0.6683, 0.1974], ["V", "1a", 0.0009, 0.9956, 0.7034], ["V", "1a", 0.3218, 0.3363, 0.5157], ["V", "1a", 0.3272, 0.332, 0.0689], ["V", "1a", 0.3725, 0.3291, 0.292], ["V", "1a", 0.6631, 0.6657, 0.8875], ["O", "1a", 0.0514, 0.4766, 0.3988], ["O", "1a", 0.1542, 0.1665, 0.5981], ["O", "1a", 0.1637, 0.6668, 0.596], ["O", "1a", 0.1881, 0.6303, 0.1944], ["O", "1a", 0.1985, 0.186, 0.1873], ["O", "1a", 0.3272, 0.8357, 0.7931], ["O", "1a", 0.4858, 0.0326, 0.39], ["O", "1a", 0.4935, 0.4914, 0.9963], ["O", "1a", 0.4949, 0.4861, 0.3892], ["O", "1a", 0.4972, 0.9987, 0.9884], ["O", "1a", 0.6475, 0.1753, 0.5876], ["O", "1a", 0.6521, 0.1781, 0.1955], ["O", "1a", 0.8286, 0.334, 0.792], ["O", "1a", 0.8334, 0.8476, 0.7839], ["O", "1a", 0.9962, 0.5007, 0.9869]], "relaxed_in": "r²SCAN+U (U = 1 eV on V)", "starting_structure": "a calculated one from the Materials Project", "slab": {"atoms": 100, "thickness_A": 23.2, "surface_cell": {"a": 5.68, "b": 9.88, "gamma": 90.1}}}, "values": {"mean_surface_energy_J_per_m2": null, "ionisation_energy_eV": null, "electron_affinity_eV": null}, "ground_state": {"method": "r²SCAN+U", "program": "dft", "energy_above_hull_meV_per_atom": 63, "magnetic_order": "antiferromagnetic"}, "notes_on_the_results": {"notes": ["As cut, the slab has an electric field inside, from a polar cut or from charge that passes between its sides, and it wasn't relaxed. Another termination of this face needn't have one. Such a field tilts a slab's levels, and makes its energy depend on its thickness. So its figures are unreliable, and none is given as a value.", "The remaining notes are on the crystal's structure and ground state.", "The crystal's relaxation began in space group P-3m1 with 25 atoms in the primitive cell, and didn't keep that symmetry.", "The lowest calculated mixture of competing phases rests on the fitted energy of V, with which that metal's compounds are usually off by 0.1 eV for each of its atoms, and seldom by over 0.3. Alloys and other metal-rich compounds of V are left out in r²SCAN+U, and one of them might lower the mixture."], "on_the_method": {"known_error": "None applies, since it gives no value."}}, "run_times": {"this_property": ["The learned potential PET-OMat, first guess at the structure, which DFT may not use (50 atoms): 12 s on 4 vCPUs (Intel Xeon).", "The learned potential PET-OMat, screening and relaxations of candidate slabs, 7 runs: from 8 s (at most 96 atoms) to 34 min (at most 200 atoms, 14 faces) on 16 vCPUs (AMD EPYC), summing to 51 min.", "r²SCAN+U single point, unfinished (250 atoms, 9 k-points, spin-polarised, cell with vacuum): 37 min on 32 vCPUs (AMD EPYC).", "r²SCAN+U single point, out of memory (250 atoms, 10 k-points, spin-polarised, cell with vacuum): 19 s on 32 vCPUs (AMD EPYC).", "r²SCAN+U single point, 4 runs (spin-polarised): from 5.2 min (50 atoms, 360 k-points) to 22 min (250 atoms, 9 k-points, cell with vacuum) on 32 vCPUs (AMD EPYC), summing to 54 min.", "r²SCAN+U single point, 4 runs (spin-polarised): from 75 s (50 atoms, 63 k-points) to 8.6 min (100 atoms, 15 k-points, cell with vacuum) on 16 vCPUs (AMD EPYC), summing to 13 min.", "r²SCAN+U relaxation in a fixed cell, 2 runs (50 atoms, spin-polarised): 3.8 min (45 k-points, 7 steps) and 4.2 min (12 k-points, cell with vacuum, 10 steps) on 16 vCPUs (AMD EPYC).", "r²SCAN+U single point with band energies, 2 runs (50 atoms, bands at 1 k-point, spin-polarised): 26 s (16 k-points) and 67 s (45 k-points) on 16 vCPUs (AMD EPYC).", "HSE06 single point with band energies (50 atoms, 16 k-points, bands at 3 k-points, spin-polarised): 2.9 min on 32 vCPUs (AMD EPYC).", "Together these used 70 vCPU-hours.", "These runs were for 5 cuts of its faces together."]}}